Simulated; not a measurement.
{"material": "GaN with Zn on 2.08% of the cation sites and O on 2.08% of the anion sites, stress-free", "series": ["Wurtzites with 1 Zn on cation sites and 1 O on anion sites, in a cell of 48 formula units, stress-free: the host changes", "GaN with 1 X on cation sites and 1 O on anion sites, in a cell of 48 formula units, stress-free: the element X changes", "GaN with n Zn on cation sites and n O on anion sites, in a cell of 48 formula units, stress-free: the number n changes"], "method": "Plane-wave PAW DFT in our DFT code, with static nuclei, in a neutral periodic cell of 48 formula units, Ga47ZnN47O. Structures were searched with the learned potential PET-MAD, which also proposed the steps, and relaxed on r²SCAN+rVV10's forces at the k-point (¼, ¼, ¼). Values in r²SCAN, PBEsol and LDA are each relaxed again in that functional, on its own lattice, and HSE06's are single points on the r²SCAN+rVV10 structures. Energies, gaps and charges are taken on four k-points that include Γ, after a search for lower electronic states, which also tries spin in the main method, and in the others if the gap is narrow. A gap is between the last filled and the first empty level there, a defect's included. The smooth cutoff is centred at 570 eV, or 510 eV in HSE06. The cell's size and c/a are free, and it keeps its hexagonal shape. The cations are in one fixed quasi-random arrangement. Coordinations are Hoppe's effective ones, with their weighted bond lengths. The dopants' and vacancies' sites aren't searched again in the reversed state, so it can differ in energy. Uniform reversal is a climbing elastic band on which the columns of atoms along c are held in step. The atoms are otherwise free. A barrier is its top over the starting state. That top wasn't tested for a second unstable direction, so a lower way may lie beside it. The polarisation is half the charge that a reversal moves along c, by Berry phases. Those phases, and the images' and the reversed state's energies, are at (¼, ¼, ¼). The steepest slope is the field along c at which the band's own path would run downhill throughout. Nothing is relaxed in a field, so it only estimates the intrinsic coercive field. Real films switch by nuclei and moving walls, at lower fields. The free path holds no atoms, and its barrier depends on the cell's size. It was searched with PET-MAD, on which its way between the saddles rests. The other methods have only the saddle that is highest in the main one.", "known_errors": ["The checks against measurements give mean differences, for r²SCAN+rVV10 unless another method is named. Our marks were set beforehand. A value's is in brackets, and changes between compositions or stresses have to be within 50% of their size, with 80% going the right way.", "The polarisation, against the remanent one of AlScN, AlBN, AlYN, AlGdN, GaScN and ZnMgO films: 7% off on 15 values (mark 10%); the changes are 37% off; 6 of 6 go the right way. This met our marks.", "The steepest slope of a uniform reversal's energy against its polarisation, in stress-free cells, against alloy films' coercive fields: 4.0 times as large on 9 values (mark 50%). This missed our marks. In clamped AlScN it's 6 times. Films switch by nuclei and moving walls.", "That slope's relative changes, against those of coercive fields: the changes are 39% off; 12 of 14 go the right way. This met our marks.", "Barriers have no measured values. Other dopants weren't checked, nor the effects of vacancies.", "VASP's r²SCAN+rVV10 differs by 1% on 6 barriers (of 228 meV per formula unit on average).", "In undoped crystals, on 24 barriers (of 409 meV per formula unit on average), the differences from the RPA are 3% for r²SCAN+rVV10, 4% for r²SCAN, 8% for PBEsol, 4% for LDA and 2% for HSE06.", "The free path is searched twice, the second time harder, and the lower sound one is kept. ", "Our DFT code warns that the Berry phases' mesh is coarse, but 2×2×4 k-points changed 7 polarisations by 0.2% at most.", "Another quasi-random arrangement of the dopants changed 12 uniform barriers by 4% on average, and 19 meV per formula unit at most."], "starting_state": {"r²SCAN+rVV10": {"a_A": 3.178, "c_A": 5.176, "c_over_a": 1.629, "mean_u": 0.3767, "least_and_most_buckling_of_a_column_A": [0.62, 0.65], "volume_per_cation_site_A3": 22.64, "by_element": {"Ga": {"coordination": 4.0, "bond_A": 1.943, "bader_charge_e": 1.67}, "Zn": {"coordination": 3.8, "bond_A": 2.005, "bader_charge_e": 1.13}, "N": {"coordination": 4.0, "bond_A": 1.943, "bader_charge_e": -1.67}, "O": {"coordination": 3.8, "bond_A": 1.994, "bader_charge_e": -1.34}}}, "gap_eV": {"r²SCAN+rVV10": 2.27, "HSE06": 3.18}}, "uniform_reversal": {"by the layered hexagonal structure": {"motion": "Each buckled layer flattens, and buckles the other way.", "barrier_meV_per_formula_unit": {"r²SCAN+rVV10": 476.6, "r²SCAN": 482.0, "PBEsol": 455.4, "LDA": 473.8, "HSE06": 476.6}, "polarisation_uC_per_cm2": {"r²SCAN+rVV10": 133.1, "r²SCAN": 132.4, "PBEsol": 132.6, "LDA": 135.5}, "steepest_slope_as_a_field_there_and_back_MV_per_cm": {"r²SCAN+rVV10": [40.2, 40.2], "r²SCAN": [38.4, 38.4], "PBEsol": [38.6, 38.5], "LDA": [40.7, 40.7]}, "reversed_state's_energy_meV_per_formula_unit": {"r²SCAN+rVV10": 0.0, "r²SCAN": 0.0, "PBEsol": 0.0, "LDA": 0.0}, "r²SCAN+rVV10": {"anions'_mean_travel_against_the_cations_A": 1.277, "effective_charge_of_an_anion_over_that_travel_e": -2.95, "images": {"charge_switched_uC_per_cm2": [0.0, 6.7, 17.8, 36.3, 63.1, 96.0, 133.1, 170.0, 202.9, 229.9, 248.3, 259.4, 266.1], "energy_meV_per_formula_unit": [0.0, 24.3, 87.4, 184.5, 312.2, 428.7, 477.3, 428.9, 312.4, 184.5, 87.2, 24.2, 0.0], "largest_force_left_eV_per_A": 0.06}}, "top": {"r²SCAN+rVV10": {"a_A": 3.302, "c_A": 4.707, "c_over_a": 1.426, "mean_u": 0.5, "least_and_most_buckling_of_a_column_A": [0.0, 0.0], "volume_per_cation_site_A3": 22.23, "by_element": {"Ga": {"coordination": 3.5, "bond_A": 1.934, "bader_charge_e": 1.71}, "Zn": {"coordination": 3.4, "bond_A": 1.99, "bader_charge_e": 1.19}, "N": {"coordination": 3.5, "bond_A": 1.934, "bader_charge_e": -1.71}, "O": {"coordination": 3.1, "bond_A": 1.937, "bader_charge_e": -1.36}}}, "gap_eV": {"r²SCAN+rVV10": 1.87, "HSE06": 2.72}}}}, "lowest_free_path_found": {"search": "PET-MAD relaxed 10 paths, towards 1 reversed state. The one that was kept, by its r²SCAN+rVV10 top, began as the route by the layered hexagonal structure, taken by single columns. It has 21 high summits in PET-MAD, of which r²SCAN+rVV10 refined 1.", "barrier_meV_per_formula_unit": {"r²SCAN+rVV10": 119.7, "r²SCAN": 113.3, "PBEsol": 112.1, "LDA": 120.1, "HSE06": 109.3}, "r²SCAN+rVV10": {"barrier_eV_per_cell": 5.75, "barrier_over_the_lowest_uniform_one": 0.25, "columns_at_the_top": {"under a fifth of the way": 16, "on their way": 1, "over four fifths of the way": 7}}, "top": {"r²SCAN+rVV10": {"a_A": 3.192, "c_A": 5.264, "c_over_a": 1.649, "mean_u": 0.4536, "least_and_most_buckling_of_a_column_A": [-0.67, 0.68], "volume_per_cation_site_A3": 23.23, "by_element": {"Ga": {"coordination": 3.9, "bond_A": 1.939, "bader_charge_e": 1.67}, "Zn": {"coordination": 3.8, "bond_A": 1.992, "bader_charge_e": 1.16}, "N": {"coordination": 3.9, "bond_A": 1.939, "bader_charge_e": -1.67}, "O": {"coordination": 3.8, "bond_A": 1.99, "bader_charge_e": -1.34}}}, "gap_eV": {"r²SCAN+rVV10": 2.09, "HSE06": 2.98}}}, "changes": {"from": "GaN, stress-free", "the barrier to uniform reversal by the layered hexagonal structure, in meV per formula unit": {"r²SCAN+rVV10": -13.6, "r²SCAN": -13.4, "PBEsol": -12.7, "LDA": -13.2, "HSE06": -13.1, "methods_agree_on_the_sign": "yes"}, "the barrier on the lowest free path found, in meV per formula unit": {"r²SCAN+rVV10": -6.5, "r²SCAN": -6.7, "PBEsol": -6.4, "LDA": -6.5, "HSE06": -7.1, "methods_agree_on_the_sign": "yes"}, "the polarisation that reverses by the layered hexagonal structure, in μC/cm²": {"r²SCAN+rVV10": -1.1, "r²SCAN": -1.1, "PBEsol": -1.1, "LDA": -1.1, "methods_agree_on_the_sign": "yes"}}, "r²SCAN+rVV10_structure_at_the_top_by_the_layered_hexagonal_structure": {"cell_A": [[9.907, 0.0, 0.0], [0.0, 11.439, 0.0], [0.0, 0.0, 9.415]], "fractional_positions": {"Ga": "0.9977 0.0009 0.9692; 0.1681 0.2493 0.9692; 0.0005 0.1669 0.2212; 0.1665 0.4169 0.2176; 0.9979 0.0008 0.4691; 0.1664 0.2528 0.4692; 0.0005 0.1669 0.7171; 0.1665 0.4169 0.7208; 0.0000 0.4999 0.9691; 0.1664 0.7477 0.9692; 0.9995 0.6669 0.2211; 0.1673 0.9169 0.2052; 0.9990 0.4997 0.4692; 0.1661 0.7475 0.4691; 0.9995 0.6669 0.7172; 0.1673 0.9170 0.7332; 0.3371 0.0019 0.9692; 0.4986 0.2496 0.9691; 0.3328 0.1659 0.2275; 0.4998 0.4164 0.2185; 0.5004 0.2512 0.4692; 0.3328 0.1659 0.7108; 0.4998 0.4164 0.7198; 0.3333 0.5002 0.9692; 0.4999 0.7513 0.9692; 0.3338 0.6669 0.2216; 0.4990 0.9166 0.2271; 0.3336 0.4998 0.4692; 0.5025 0.7484 0.4692; 0.3338 0.6669 0.7167; 0.4990 0.9166 0.7113; 0.6654 0.9996 0.9691; 0.8333 0.2491 0.9692; 0.6662 0.1666 0.2185; 0.8334 0.4163 0.2177; 0.6669 0.9999 0.4692; 0.8328 0.2498 0.4691; 0.6662 0.1666 0.7198; 0.8334 0.4162 0.7207; 0.6666 0.4995 0.9692; 0.8335 0.7506 0.9691; 0.6665 0.6662 0.2166; 0.8329 0.9167 0.2213; 0.6674 0.4994 0.4691; 0.8320 0.7495 0.4692; 0.6665 0.6662 0.7217; 0.8329 0.9168 0.7170", "Zn": "0.3356 0.0013 0.4692", "N": "0.0016 0.9993 0.2285; 0.1663 0.2505 0.2186; 0.0005 0.1675 0.4691; 0.1659 0.4189 0.4692; 0.0016 0.9993 0.7098; 0.1663 0.2504 0.7197; 0.0005 0.1655 0.9692; 0.1664 0.4166 0.9691; 0.9998 0.5005 0.2181; 0.1666 0.7515 0.2291; 0.9980 0.6663 0.4692; 0.9998 0.5005 0.7202; 0.1666 0.7515 0.7092; 0.0008 0.6670 0.9691; 0.1645 0.9155 0.9692; 0.3322 0.9994 0.2101; 0.4998 0.2499 0.2202; 0.3322 0.1716 0.4692; 0.5005 0.4180 0.4691; 0.3322 0.9994 0.7283; 0.4998 0.2499 0.7181; 0.3333 0.1677 0.9692; 0.4997 0.4166 0.9692; 0.3332 0.5003 0.2183; 0.5002 0.7495 0.2183; 0.3344 0.6668 0.4691; 0.5040 0.9132 0.4692; 0.3332 0.5003 0.7200; 0.5001 0.7495 0.7201; 0.3323 0.6674 0.9692; 0.5012 0.9162 0.9691; 0.6666 0.0000 0.2198; 0.8336 0.2495 0.2181; 0.6667 0.1666 0.4692; 0.8334 0.4159 0.4691; 0.6667 0.0000 0.7185; 0.8336 0.2495 0.7203; 0.6661 0.1666 0.9691; 0.8336 0.4161 0.9692; 0.6668 0.4996 0.2177; 0.8332 0.7502 0.2168; 0.6679 0.6650 0.4692; 0.8334 0.9155 0.4692; 0.6669 0.4995 0.7206; 0.8332 0.7502 0.7215; 0.6667 0.6665 0.9691; 0.8337 0.9176 0.9691", "O": "0.1608 0.9135 0.4691"}}, "run_times": ["one route's r²SCAN+rVV10 relaxations and elastic bands in our DFT code, with starts and steps from PET-MAD (96 atoms): 968 s on 8 vCPUs (Intel Xeon).", "a search for paths with PET-MAD, and its r²SCAN+rVV10 saddles in our DFT code, 2 runs (96 atoms): 2,638 to 4,875 s each on 16 vCPUs (AMD EPYC).", "r²SCAN+rVV10 single points in our DFT code, with a search for lower electronic states and Bader charges (96 atoms): 574 s on 8 vCPUs (AMD EPYC).", "the phases, bands and saddle relaxed again in r²SCAN, in our DFT code, with steps from PET-MAD (96 atoms): 1,451 s on 8 vCPUs (Intel Xeon).", "r²SCAN single points in our DFT code, with a search for lower electronic states (96 atoms): 223 s on 8 vCPUs (Intel Xeon).", "the phases, bands and saddle relaxed again in PBEsol, in our DFT code, with steps from PET-MAD (96 atoms): 473 s on 8 vCPUs (AMD EPYC).", "PBEsol single points in our DFT code, with a search for lower electronic states (96 atoms): 295 s on 8 vCPUs (Intel Xeon).", "the phases, bands and saddle relaxed again in LDA, in our DFT code, with steps from PET-MAD (96 atoms): 432 s on 8 vCPUs (AMD EPYC).", "LDA single points in our DFT code, with a search for lower electronic states (96 atoms): 396 s on 8 vCPUs (Intel Xeon).", "HSE06 single points in our DFT code, with a search for lower electronic states (96 atoms): 57 s on one H100.", "r²SCAN+rVV10 single points in our DFT code, with a search for lower electronic states and Berry phases (96 atoms): 436 s on 8 vCPUs (Intel Xeon).", "r²SCAN single points in our DFT code, with a search for lower electronic states and Berry phases (96 atoms): 298 s on 8 vCPUs (Intel Xeon).", "PBEsol single points in our DFT code, with a search for lower electronic states and Berry phases (96 atoms): 160 s on 8 vCPUs (Intel Xeon).", "LDA single points in our DFT code, with a search for lower electronic states and Berry phases (96 atoms): 121 s on 8 vCPUs (AMD EPYC)."]}